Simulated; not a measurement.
{"formula": "P3TeO9", "space_group": "Cc", "property": "refractive index and optical absorption", "method": {"name": "r²SCAN by independent particles, moved to HSE06's gap, without excitons, local fields, phonons or spin–orbit coupling", "program": "dft", "known_error": "We have no test on magnets, and in our tests on 54 other crystals with direct gaps over 1.2 eV, it missed the refractive index measured below the gap by 3% on average."}, "notes": ["In a magnet one shift for all transitions is crude, and those within an ion's own shell, which colour many such crystals, are missing. If p, d or f levels of Te form a band edge, spin–orbit coupling mixes them, which can brighten a weak or forbidden transition, though not one that parity forbids.", "Spin–orbit coupling, which is left out, narrows the band gap by an estimated 0.08 eV, and may move the onsets by as much.", "The onsets share the error of HSE06's gap. We have no test on such magnets, and in our tests on 44 magnetic insulators of 3d metals HSE06 missed the measured gap by 0.7 eV on average.", "Coordinates of k are in the reciprocal axes of the conventional cell.", "The remaining notes are on the crystal's structure and ground state.", "r²SCAN can choose the wrong magnetic order, or give one to a crystal that really has none."], "caution": "The crystal's structure or ground state is in some doubt; see the notes after the results.", "structure": {"cell": {"a": 13.209, "b": 7.238, "c": 9.783, "beta": 129.43}, "sites": [["P", "4a", 0, 0.0518, 0], ["P", "4a", 0.0911, 0.378, 0.9348], ["P", "4a", 0.215, 0.1208, 0.843], ["Te", "4a", 0.3636, 0.2386, 0.6698], ["O", "4a", 0.0844, 0.1053, 0.6413], ["O", "4a", 0.1018, 0.2086, 0.0566], ["O", "4a", 0.1516, 0.457, 0.5488], ["O", "4a", 0.1936, 0.3016, 0.9082], ["O", "4a", 0.2224, 0.0478, 0.4373], ["O", "4a", 0.3299, 0.1529, 0.8472], ["O", "4a", 0.3933, 0.384, 0.5025], ["O", "4a", 0.4506, 0.4743, 0.8238], ["O", "4a", 0.4564, 0.1198, 0.2629]], "relaxed_in": "r²SCAN", "starting_structure": "a calculated one from the Alexandria database"}, "values": {"refractive_index_at_long_wavelengths": 1.76, "electronic_permittivity": 3.1, "refractive_index_at_589_nm": 1.8, "refractive_index_at_589_nm_by_polarisation": {"perpendicular to the bc plane": 1.75, "along c": 1.81, "along b": 1.84}, "birefringence_at_long_wavelengths": 0.08, "birefringence_at_589_nm": 0.086, "abbe_number": null, "onset_of_direct_absorption_at_1_per_μm_eV": 3.86, "onset_above_band_gap_eV": 1.68, "onset_of_direct_absorption_at_10_per_μm_eV": 3.93, "direct_absorption_at_589_nm_per_μm": 0, "efficiency_of_an_ideal_solar_cell_0.5_μm_thick_by_direct_absorption_percent": 0.1}, "ground_state": {"method": "r²SCAN", "program": "dft", "energy_above_hull_meV_per_atom": 69, "magnetic_order": "ferromagnetic", "kind_of_order_is_decided_in_this_method": false}, "notes_on_the_results": {"notes": ["Every transition is moved up by 0.89 eV, which makes the least direct gap 3.86 eV, as in HSE06. The band gap in HSE06 is 2.19 eV, and without a phonon or the flip of a spin nothing is absorbed between the two.", "The transition across r²SCAN's least direct gap, at a point near k = (0, 0.67, 0), is weak: its Kane energy 2|p|²/m is 0.18 eV, as a mean over polarisations. That is summed over the 2 transitions within about 0.03 eV of the lowest. The first transition at that point whose mean Kane energy is 1 eV or more lies 2.58 eV higher. But absorption is strong just above that gap, so the transition across the least direct gap doesn't describe the edge.", "The polarisations' onsets lie close together: their spread, from where one reaches 1 per μm to where all do, is 0.01 eV.", "Up to 11 eV, the mean ε₂, smoothed by 0.1 eV, has peaks of 1.3 at 4.0 eV, 0.40 at 5.0 eV and 2.9 at 6.7 eV.", "The mean index rises by 0.0312 from 656 to 486 nm, for an Abbe number of 25.6, which doesn't count, since with the flip of a spin the crystal could absorb some of that light across its band gap.", "Sunlight (AM1.5G) offers 10.8 mA/cm² above the band gap of 2.19 eV, of which a film 500 nm thick on a mirror, with no reflection at its front, absorbs 0.0 by direct transitions. With only the radiative loss of a perfect absorber with that gap, a film's efficiency would be 0.1%.", "The remaining notes are on the crystal's structure and ground state.", "The magnetic order is undecided, since the lowest states are too close to rank with confidence.", "Where a spin is spread over several atoms, as here, the gap in r²SCAN was typically about half of HSE06's in our tests."]}, "run_times": {"this_property": ["HSE06 single point with band energies (26 atoms, 3×3×3 k-mesh, bands at 8 k-points, spin-polarised): 81 s on 16 vCPUs (AMD EPYC).", "r²SCAN single point with independent-particle optics (26 atoms, 144 k-points, 164 bands, k·p interpolation between the k-points, spin-polarised): 1.7 min on 16 vCPUs (AMD EPYC).", "r²SCAN single point with independent-particle optics (26 atoms, 144 k-points, 1 k-point for the optics, 41 empty bands, spin-polarised): 94 s on 16 vCPUs (AMD EPYC).", "Together these used 74 vCPU-minutes."]}}